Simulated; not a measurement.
{"formula": "LaPd6Al12", "space_group": "R-3m", "property": "orbital make-up of the electronic states", "method": {"name": "r²SCAN, with Löwdin's projections of the states", "program": "our DFT code", "known_error": "In our tests on 61 crystals, our DFT code and VASP agreed within 0.05 eV on a centre and 1 point on a share nine times in ten, but another choice of orbitals often changes a share by 10 to 60% of itself, and typically moves a centre by 0.1 eV, or by 0.3 for an early metal's d and 0.7 for a metal's p."}, "notes": ["Our DFT code projects the states on free atoms' orbitals, made orthogonal by Löwdin's method, and our own script averages over energy, so counts and shares are approximate.", "A shell's centre is the mean energy of the middle 80% of its filled states, over all its element's atoms, and its marks are the means around their 10% and 90% points. Its count includes its share of the bonds, so a formally empty shell has one too.", "Energies are from the Fermi level, and states are counted down to −12 eV, or −17 for La 5d and Al 3p. A shell may have gaps between its marks, so its centre is a mean and needn't be a level. Weight in a distant band can pull a mark far out, and the centre too.", "Densities of states are of both spins, and are converged to about 5%, except beside narrow peaks and in dips. Those at the Fermi level are averaged over about 0.1 eV, so beside a steep edge they take in its tail.", "The rest of the states lies in shells that aren't named, such as most elements' outer s, or in no orbital, as between the atoms. Most metals' empty p shells aren't projected on, so their neighbours' counts and shares take in part of that weight.", "The d shell of La is wide enough to take in part of the neighbours' states, so its weight in the filled states and at the Fermi level can be too high.", "The f shell of La is empty in the free atom, so its count is mixed in from other states, and its weight in the filled states and at the Fermi level depends much on the projection."], "values": {"filled_shells": {"La 5d": {"electrons_per_atom": 2.1, "centre_eV": -2.62, "lower_mark_eV": -6.5, "upper_mark_eV": -0.5}, "La 4f": {"electrons_per_atom": 0.2, "centre_eV": -1.14, "lower_mark_eV": -4.2, "upper_mark_eV": -0.1}, "Pd 4d": {"electrons_per_atom": 9.3, "centre_eV": -4.49, "lower_mark_eV": -6.0, "upper_mark_eV": -2.9}, "Al 3p": {"electrons_per_atom": 2.1, "centre_eV": -3.82, "lower_mark_eV": -7.7, "upper_mark_eV": -0.8}}, "states_at_the_fermi_level_per_eV_per_atom": 0.32, "mean_states_per_eV_per_atom_in_ranges_from_the_fermi_level": {"−1.5 to 0 eV": 0.3, "−0.3 to 0 eV": 0.27, "0 to 0.3 eV": 0.32, "0 to 1.5 eV": 0.36}, "shares_at_the_fermi_level_percent": {"Al 3p": 50, "Pd 4d": 14, "La 5d": 12, "La 4f": 4, "the rest": 20}, "states_at_the_fermi_level_per_eV_per_atom_of_its_element": {"La 5d": 0.71, "La 4f": 0.23, "Pd 4d": 0.14, "Al 3p": 0.25}}, "structure": {"cell": {"a": 11.318, "c": 8.746}, "sites": [["La", "3a", 0, 0, 0], ["Pd", "18h", 0.143, 0.857, 0.5786], ["Al", "18g", 0.3846, 0, 0.5], ["Al", "18h", 0.0849, 0.9151, 0.3211]], "relaxed_in": "r²SCAN", "starting_structure": "a calculated one from the Alexandria database"}, "ground_state": {"method": "r²SCAN", "program": "our DFT code", "energy_above_hull_meV_per_atom": 99, "magnetic_order": "none"}, "notes_on_the_results": {"notes": ["Within 1.5 eV of the Fermi level the density of states, per eV and atom and averaged over about 0.1 eV, is highest (0.57) at the upper end of that range. Within 1.5 eV of the Fermi level it is lowest (0.24) at −0.20 eV."]}, "run_times": {"this_property": ["Our DFT code, r²SCAN single point with density of states (19 atoms, 6×6×6 k-mesh, 10×10×10 k-mesh for the density of states): 21 s on 16 vCPUs (AMD EPYC)."]}}